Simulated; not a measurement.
{"formula": "YCo2Ni", "space_group": "R-3m", "property": "magnetic ground state among collinear orders", "method": {"name": "r²SCAN", "program": "dft", "known_error": "On metals of V to Ni other than oxides and halides in our tests, it told rightly whether a magnet has a net moment or is an antiferromagnet in 82 of 96, made strong magnets' net moments 14% too large on average, and gave moments to 13 of 22 that have no magnetic order. Its competing phases and elements may have used any of our builds. Put on one zero, their energies agreed within 0.13 meV per atom in nine of ten, but about one magnetic run in fifty ended in another state."}, "notes": ["The moments are spins alone, and a site's is that within a sphere whose radius is about 0.4 of its atom's shortest bond.", "A label such as Y2 counts that element's sites, in the structure's order.", "r²SCAN puts the magnetic metals Cr, Fe and Co too low in energy beside many of their compounds, so one that has been made can seem unstable, most of all where that element is among its competing phases.", "Plain r²SCAN's moments in the antiferromagnetic metals that we tested were about right where the measured ones are large, but 1 to 2 μB too high where those are about 2 μB or less. Plain r²SCAN also gives moments, small or large, to many metals that have no magnetic order."], "caution": "Some of these results are doubtful; see the notes after them.", "structure": {"cell": {"a": 4.881, "c": 25.151}, "sites": [["Y", "3a", 0, 0, 0], ["Y", "6c", 0, 0, 0.1393], ["Co", "18h", 0.1667, 0.8333, 0.2531], ["Ni", "3b", 0, 0, 0.5], ["Ni", "6c", 0, 0, 0.3332]], "relaxed_in": "r²SCAN", "starting_structure": "a calculated one from the Open Quantum Materials Database"}, "values": {"magnetic_order": "antiferromagnetic", "kind_of_order_is_decided_in_this_method": true, "net_moment_μB_per_formula_unit": 0.0, "site_moments_μB": {"Y2": [0.15, -0.15], "Co": [1.66, -1.66], "Ni2": [0.07, -0.07]}, "list_of_orders": [{"order": "the ground state's order (spins opposed in none of the Co–Co pairs at 2.43 Å, all at 4.05 Å and all at 4.58 Å)", "energy_meV_per_magnetic_atom": -17.6}, {"order": "spins opposed in none of the Co–Co pairs at 2.43 Å, none at 4.05 Å and all at 4.58 Å", "energy_meV_per_magnetic_atom": -8.0}, {"order": "spins opposed in none of the Co–Co pairs at 2.43 Å, all at 4.05 Å and none at 4.58 Å", "energy_meV_per_magnetic_atom": -3.0}, {"order": "parallel spins", "energy_meV_per_magnetic_atom": 0}]}, "ground_state": {"method": "r²SCAN", "program": "dft", "energy_above_hull_meV_per_atom": 32}, "notes_on_the_results": {"notes": ["By their coarse meshes of k-points, the list's energies can be several meV off.", "Spins are parallel out to 2.44 Å, and opposed in all of the Co–Co pairs at 4.04 Å and in none at 4.23 Å. The spins form alternating (001) layers, 4.0 to 4.3 Å apart.", "This is the lowest state found from 15 collinear starts. The list's distances and energies, per Co, are from rougher runs with fewer k-points, on the structure relaxed from parallel spins. With the two compared states relaxed and with the full k-points, this state lies 18.2 meV per Co below parallel spins. The list leaves out further states, from +103 up."]}}